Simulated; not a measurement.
{"reaction": "InH2(SiMe3) → InH2 + SiMe3", "what": "Loss of SiMe3 from dihydrido(trimethylsilyl)indium as a radical, in the gas", "ligands": {"SiMe3": "trimethylsilyl"}, "about": "Each species is calculated as one uncharged molecule in vacuum, in its lowest form found, whatever its form in a real solid, liquid or vapour. Molecules are chosen to fill series, and some have never been made.", "series": ["Loss of SiMe3 from MH2(SiMe3) as a radical, in the gas", "Loss of X from InH2X as a radical, in the gas", "Loss of SiMe3 from In(SiMe3)Z2 as a radical, in the gas"], "method": {"program": "The DFT code, in Gaussian basis sets, with all electrons and scalar relativity (X2C).", "structures": "Shapes, conformers and spins were searched with the learned potential OrbMol-v2. The lowest few of each spin were then relaxed in PBE0-D3(BJ), which also gave the harmonic vibrations. That used x2c-TZVPPall on C and H, and the energies' basis on other atoms.", "energies": "Single points on those structures, each with a search for lower electronic states, in x2c-TZVPPall (quadruple zeta from K on) with added diffuse functions, and with no counterpoise correction. Open shells are unrestricted, and so is a singlet where that lowers it. Each species has the spin that is lowest in ωB97M-V, which is the main method. ωB97M(2) is a double hybrid.", "CCSD(T)": "On restricted Hartree–Fock orbitals, in x2c-TZVPPall, plus MP2's change on going to x2c-QZVPPall with added diffuse functions. Hf to Hg instead have cc-pwCVTZ-PP and cc-pwCVQZ-PP, with core potentials. The valence is correlated, with any shells just under it, and the rest is frozen. It isn't extrapolated to a complete basis.", "thermal_terms": "An ideal gas at 1 bar, of rigid rotors with PBE0-D3(BJ)'s unscaled harmonic vibrations. The entropy of modes under about 100 cm⁻¹ is damped by Grimme's formula. Only one conformer counts, so entropies and free energies of floppy molecules are rough. All the methods share these terms, and the spin–orbit shift.", "charges_and_bond_orders": "Intrinsic charges and spin populations come from the DFT code's own form of intrinsic atomic orbitals, and bond orders are Wiberg–Mayer indices in similar orbitals.", "spin_orbit_coupling": "Its shift is that of self-consistent two-component PBE0, in a triple-zeta basis with spin–orbit core potentials on heavy atoms. A light degenerate radical has its first-order lowering instead, and a free F, Cl or Br atom has its hydride's shift plus that lowering (an atom's from the DFT code's built-in PBE atom)."}, "check_against_measurements": "This reaction counts as unchecked, as the check had too few cases like it. On 36 measured main-group bond enthalpies (nearly all to H, halogens or alkyls, and none of them to Ga or In), ωB97M-V is off by a mean of 10 kJ/mol (3.1%), and passes the marks that were set beforehand.", "check_of_the_search": "Of 139 random reactions that were searched again, with 2.5 times the effort and other random starts, 0 of 263 species and 2 of 32 saddles came out over 4 kJ/mol lower. The largest fall in a barrier was 41 kJ/mol (13%). The reaction enthalpies moved by a mean of 0.1 kJ/mol (0.04%). That leaves out 1 whose repeat hadn't ended.", "products_less_reactants": {"enthalpy_at_298_K_kJ_per_mol": {"ωB97M-V": 265.7, "PBE0-D3(BJ)": 250.6, "r²SCAN-D4": 238.0, "ωB97M(2)": 263.7, "CCSD(T)": 261.7}, "agreement": "The 5 values agree on its sign. They span 28 kJ/mol, or 10% of ωB97M-V's.", "its_parts_kJ_per_mol": {"ωB97M-V electronic energy": 274.7, "spin–orbit shift": 0.0, "PBE0-D3(BJ) zero-point energy": -10.2, "heating to 298 K": 1.2}, "PBE0-D3(BJ)_entropy_at_298_K_J_per_mol_K": 140, "ωB97M-V_Gibbs_energy_at_1_bar_kJ_per_mol": {"298 K": 224, "500 K": 194, "700 K": 165}, "D3(BJ)_dispersion's_part_of_PBE0's_value_kJ_per_mol": 8.6}, "the_broken_bond_in_PBE0-D3(BJ)": {"ligand": "SiMe3", "distances_Å": {"In–Si": 2.589}, "bond_order": 0.92, "relaxed_force_constant_N_per_m": 115, "ligand's_intrinsic_charge_e": -0.01, "ligand's_Bader_charge_e": -0.03, "electronic_energy_to_part_the_unrelaxed_fragments_kJ_per_mol": 261, "their_relaxation_afterwards_kJ_per_mol": {"the rest": -2, "the ligand": -1}}, "ceilings_on_the_rate": {"method": "A rough ceiling, as no path was searched: the equilibrium constant, times the rate at which the two products would rejoin if every collision of hard spheres 5 Å across did so, and at most kT/h. A barrier to rejoining, a change of spin or the need to line up makes the real rate lower, perhaps by powers of ten. It's the forward rate alone, in the high-pressure limit, so a small molecule at a reactor's pressure can be far slower, and a surface far faster. The rates aren't checked against measurements, and an error of 10 kJ/mol changes one 8-fold at 300 °C. The methods share their entropies, whose error can be tenfold too, and isn't in the spread.", "200 °C": {"log10_of_the_rate_per_s": {"ωB97M-V": -12.1, "PBE0-D3(BJ)": -10.5, "r²SCAN-D4": -9.1, "ωB97M(2)": -11.9, "CCSD(T)": -11.7}, "spread_across_methods_in_powers_of_ten": 3.1, "in_ωB97M-V": {"set_by": "the products' parting", "ΔH_kJ_per_mol": 264, "log10_of_the_prefactor_of_exp(−ΔH/RT)_per_s": 17.0}}, "300 °C": {"log10_of_the_rate_per_s": {"ωB97M-V": -7.0, "PBE0-D3(BJ)": -5.7, "r²SCAN-D4": -4.5, "ωB97M(2)": -6.8, "CCSD(T)": -6.7}, "spread_across_methods_in_powers_of_ten": 2.5, "in_ωB97M-V": {"set_by": "the products' parting", "ΔH_kJ_per_mol": 262, "log10_of_the_prefactor_of_exp(−ΔH/RT)_per_s": 16.9}}, "400 °C": {"log10_of_the_rate_per_s": {"ωB97M-V": -3.5, "PBE0-D3(BJ)": -2.3, "r²SCAN-D4": -1.3, "ωB97M(2)": -3.3, "CCSD(T)": -3.1}, "spread_across_methods_in_powers_of_ten": 2.1, "in_ωB97M-V": {"set_by": "the products' parting", "ΔH_kJ_per_mol": 261, "log10_of_the_prefactor_of_exp(−ΔH/RT)_per_s": 16.8}}}, "species": [{"species": "InH2(SiMe3)", "name": "dihydrido(trimethylsilyl)indium", "formula": "C3H11InSi", "spin": "singlet", "starts_relaxed": {"by the learned potential": 24, "by DFT, until clearly higher": 1}, "in_PBE0-D3(BJ)": {"bonds_to_the_centre": [{"ligand": "H", "count": 2, "distances_Å": {"In–H": 1.741}, "bond_order": 0.93, "relaxed_force_constant_N_per_m": 175, "ligand's_intrinsic_charge_e": -0.18}, {"ligand": "SiMe3", "count": 1, "distances_Å": {"In–Si": 2.589}, "bond_order": 0.92, "relaxed_force_constant_N_per_m": 115, "ligand's_intrinsic_charge_e": -0.01}], "angles_degrees": {"H–In–H": [114], "H–In–Si": [122, 124]}, "centre's_charge_e": {"intrinsic": 0.38, "Bader": 0.81}, "dipole_moment_D": 1.62, "highest_filled_level_eV": -6.63, "orbital_gap_eV": 4.76, "zero_point_energy_kJ_per_mol": 321.1, "entropy_at_298_K_J_per_mol_K": 431, "strongest_harmonic_infrared_bands_[cm⁻¹,km/mol]": [[461, 91], [615, 208], [631, 100], [861, 247], [1754, 677]], "atoms_Å": "In 0.000 0.000 0.000; H -0.568 -1.538 0.586; H 0.089 1.240 1.217; C 1.639 1.951 -2.699; Si 0.623 0.383 -2.484; C 1.607 -1.078 -3.145; C -0.957 0.546 -3.497; H 2.581 1.894 -2.150; H 1.097 2.827 -2.338; H 1.875 2.111 -3.755; H 2.555 -1.197 -2.615; H 1.048 -2.010 -3.044; H 1.833 -0.932 -4.205; H -0.707 0.693 -4.552; H -1.558 1.399 -3.176; H -1.576 -0.351 -3.423"}}, {"species": "InH2", "name": "indium dihydride", "formula": "H2In", "spin": "doublet", "⟨S²⟩_in_ωB97M-V": 0.753, "starts_relaxed": {"by the learned potential": 8, "by DFT, until clearly higher": 3}, "in_PBE0-D3(BJ)": {"bonds_to_the_centre": [{"ligand": "H", "count": 2, "distances_Å": {"In–H": 1.758}, "bond_order": 0.94, "relaxed_force_constant_N_per_m": 160, "ligand's_intrinsic_charge_e": -0.17}], "angles_degrees": {"H–In–H": [121]}, "centre's_charge_e": {"intrinsic": 0.35, "Bader": 0.72}, "centre's_intrinsic_spin_population": 0.8, "dipole_moment_D": 0.42, "highest_filled_level_eV": -5.42, "orbital_gap_eV": 2.86, "zero_point_energy_kJ_per_mol": 23.4, "entropy_at_298_K_J_per_mol_K": 234, "strongest_harmonic_infrared_bands_[cm⁻¹,km/mol]": [[605, 144], [1625, 130], [1686, 473]], "atoms_Å": "In 0.000 0.000 0.000; H 0.752 0.451 -1.524; H 0.871 -0.969 1.181"}}, {"species": "SiMe3", "name": "trimethylsilyl radical", "formula": "C3H9Si", "smiles": "C[Si](C)C", "spin": "doublet", "⟨S²⟩_in_ωB97M-V": 0.751}], "run_times": ["search over shapes, conformers and spins, with the learned potential OrbMol-v2, 3 runs (3 to 16 atoms): 9 to 50 s each on 4 vCPUs (AMD EPYC).", "PBE0-D3(BJ) relaxations and vibrations, in the DFT code (16 atoms): 130 s on 8 vCPUs (AMD EPYC).", "single points in four functionals, with PBE0's charges and bond orders, in the DFT code (16 atoms): 100 s on 8 vCPUs (AMD EPYC).", "PBE0-D3(BJ) relaxations and vibrations, in the DFT code, 2 runs (3 to 13 atoms): 36 to 54 s each on 4 vCPUs (AMD EPYC).", "single points in four functionals, with PBE0's charges and bond orders, in the DFT code, 2 runs (3 to 13 atoms): 19 to 38 s each on 4 vCPUs (AMD EPYC).", "PBE0 single points without and with spin–orbit coupling, in the DFT code, 3 runs (3 to 16 atoms): 9 to 22 s each on 4 vCPUs (AMD EPYC).", "CCSD(T) in a triple-zeta basis, and MP2 in a quadruple-zeta one, in the DFT code, 2 runs (13 to 16 atoms): 49 to 83 s each on 16 vCPUs (AMD EPYC).", "CCSD(T) in a triple-zeta basis, and MP2 in a quadruple-zeta one, in the DFT code (3 atoms): 17 s on 4 vCPUs (AMD EPYC).", "PBE0-D3(BJ) single points of the two unrelaxed fragments, in the DFT code (3 atoms): 10 s on 4 vCPUs (AMD EPYC)."]}